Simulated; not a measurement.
{"formula": "BaHo2CuO5", "space_group": "Pnma", "property": "the electronic and static permittivities, Born charges and optical vibrations at Γ", "method": {"name": "the dielectric response, starting from the crystal as relaxed in BLYP", "program": "our DFT code", "run_in": "BLYP", "as_run": ["Our DFT code calculated the response to a field and the vibrations at Γ by perturbation theory in BLYP, for the relaxed crystal, in its magnetic order and averaged over that order's domains."], "by_quantity": ["birefringence: BLYP, of the electrons alone, at long wavelengths; in size", "refractive index: BLYP, of the electrons alone, at long wavelengths"], "in_general": "Perturbation theory gives the electronic permittivity and, except in most magnets, the Born charges. Where it can't take the ground state's functional, another stands in. Harmonic vibrations give the ions' part. Against measurements, r²SCAN's electronic permittivity was typically 5% off (HSE06's 2%), at worst 31% high or 66% low, and the top frequency 3%. Across 120 crystals, r²SCAN's static permittivity was typically 4% off below 20, and 21% above. Our DFT code gives the electrons' response and force constants. A repeat uses VASP. Our own scripts take slopes where runs give only forces or Berry phases, impose symmetry and sum rules, find the modes, and apply Gonze and Lee's formulas.", "caveats": ["In our tests r²SCAN's ε∞ was 7% above measurement in GaAs, but 29% in Cu₂O, whose band edge has d states.", "Our PAW files hold the 4f electrons of Ho in the core, as those of a trivalent ion, so its 4f moments and levels are left out unless a method treats that shell by name."]}, "notes": ["Our DFT code calculated the response to a field and the vibrations at Γ by perturbation theory in BLYP, for the relaxed crystal, in its magnetic order and averaged over that order's domains."], "caution": "Some of these results are doubtful; see the notes after them.", "values": {"electronic_permittivity": 6.23, "static_permittivity": 24.1, "refractive_index": 2.496, "birefringence": 0.538, "lowest_optical_vibration_at_Γ_in_cm⁻¹": 53, "highest_vibration_at_Γ_without_the_longitudinal_shift_in_cm⁻¹": 558, "highest_vibration_at_Γ_with_the_longitudinal_shift_in_cm⁻¹": 560}, "structure": {"cell": {"a": 12.322, "b": 5.743, "c": 7.344}, "sites": [["Ba", "4c", 0.0952, 0.25, 0.0671], ["Ho", "4c", 0.2143, 0.25, 0.6109], ["Ho", "4c", 0.4269, 0.25, 0.8954], ["Cu", "4c", 0.3386, 0.25, 0.2774], ["O", "4c", 0.4021, 0.25, 0.5872], ["O", "8d", 0.0698, 0.5048, 0.6561], ["O", "8d", 0.2289, 0.0034, 0.3544]], "relaxed_in": "BLYP", "starting_structure": "a measured one from the Crystallography Open Database"}, "notes_on_the_results": {"notes": ["Electronic permittivity ε∞, with the ions held: 6.72 along a, 7.29 along b and 4.68 along c, with a mean of 6.23. Well below the gap and above the vibrations, the mean gives a refractive index of 2.496, and the birefringence is 0.538. In BLYP, whose gaps are usually too narrow, the least direct gap is only 0.84 eV, so the index and the figures that follow from it may be too large. In our tests r²SCAN's ε∞ was 7% above measurement in GaAs, but 29% in Cu₂O, whose band edge has d states.", "Born charges in e, as means over directions, with their range over an element's sites: Ba +2.79, Ho +3.64 to +4.18, Cu +1.52, O −2.63 to −2.38.", "Static permittivity, with the ions free and the cell held: 22.4 along a, 25.4 along b and 24.6 along c, with a mean of 24.1. Of the 17.9 that the ions add to the mean, 2.55 comes from the vibration at 238 cm⁻¹ (kinetic energy 57% O and 32% Ho), 2.39 from that at 78 cm⁻¹ (74% Ba and 15% Ho) and 2.37 from that at 173 cm⁻¹ (65% O, 18% Ho and 17% Cu). The polar vibrations' mean frequency, weighted by what each adds and taken over inverse squares, is 131 cm⁻¹.", "Optical vibrations at Γ, without the longitudinal shift, run from 53 to 558 cm⁻¹, and number 105. The lowest one's kinetic energy is 71% Ba and 24% Ho, and the highest one's 100% O. With the field that a long polar wave brings, the highest frequency in any direction is 560 cm⁻¹."], "on_the_method": {"caveats": ["In BLYP, whose gaps are usually too narrow, the least direct gap is only 0.84 eV, so the index and the figures that follow from it may be too large."]}}, "run_times": {"this_calculation": ["Our DFT code, BLYP DFPT Γ-point phonons, permittivity and Born charges with their ground state (72 atoms, 32 k-points, 144-point k-mesh for the field's response in a reduced basis, spin-polarised): 11 h on 32 vCPUs (AMD EPYC)."]}}